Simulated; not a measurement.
{"formula": "Ga6SnTe10", "space_group": "C2", "property": "effective masses", "method": {"name": "r²SCAN+rVV10 without spin–orbit coupling or phonons, as the bare bands' conductivity masses, averaged over each edge's carriers at 300 K", "program": "The DFT code and BoltzTraP2 26.3.1", "known_error": "In our tests against HSE06 with spin–orbit coupling, r²SCAN's mean masses were 8% off for the electrons of 12 semiconductors and 13% off for the holes of nine, which were mostly too light."}, "notes": ["A carrier's mass is the harmonic mean over directions.", "The distance to the next band is the least at one k-point, among the states within 0.1 eV of the edge.", "Spin–orbit coupling on its heavy atoms can change the masses markedly.", "Coordinates of k are in the reciprocal axes of the conventional cell.", "The remaining notes are on the crystal's structure and ground state.", "Without spin–orbit coupling, a narrow gap in r²SCAN+rVV10 of a compound of Sb, Te, Hg or Tl can be too wide as well as too narrow.", "With spin–orbit coupling a gap in r²SCAN+rVV10 is usually too narrow, so it needn't be nearer the real one than the gap without."], "caution": "The crystal's structure or ground state is in some doubt; see the notes after the results.", "structure": {"cell": {"a": 14.522, "b": 14.501, "c": 10.249, "beta": 89.99}, "sites": [["Ga", "4c", 0.0413, 0, 0.3364], ["Ga", "4c", 0.0446, 0.5177, 0.8294], ["Ga", "4c", 0.1414, 0.1982, 0.5748], ["Ga", "4c", 0.2091, 0.5834, 0.1195], ["Ga", "4c", 0.2198, 0.8664, 0.1631], ["Ga", "4c", 0.2467, 0.6287, 0.7458], ["Sn", "4c", 0.1371, 0.3456, 0.2473], ["Te", "2a", 0, 0.3917, 0], ["Te", "2b", 0, 0.3002, 0.5], ["Te", "4c", 0.0597, 0.8321, 0.2608], ["Te", "4c", 0.087, 0.1237, 0.1643], ["Te", "4c", 0.098, 0.5535, 0.3188], ["Te", "4c", 0.1209, 0.6687, 0.9289], ["Te", "4c", 0.1288, 0.018, 0.5684], ["Te", "4c", 0.1698, 0.2184, 0.8311], ["Te", "4c", 0.1796, 0.466, 0.6713], ["Te", "4c", 0.2011, 0.9286, 0.9208], ["Te", "4c", 0.2174, 0.7541, 0.5663]], "relaxed_in": "r²SCAN+rVV10", "starting_structure": "a calculated one from the Materials Project"}, "values": {"electron_mass_mₑ": 0.47, "electron_masses_by_direction_mₑ": {"along b": 0.29, "at 6° from [101]": 0.49, "at 25° from [10−1]": 1.2}, "electron_density_of_states_mass_mₑ": 1.2, "effective_density_of_conduction_states_at_300_K_per_cm3": 3.4e+19, "conduction_bottom_at": "near k = (0.04, 0.54, 0.26)", "distance_to_the_next_conduction_band_eV": 0.15, "hole_mass_mₑ": 1.2, "hole_masses_by_direction_mₑ": {"along b": 0.66, "at 5° from the normal to the ab plane": 1.2, "at 5° from a": 5.5}, "hole_density_of_states_mass_mₑ": 1.8, "effective_density_of_valence_states_at_300_K_per_cm3": 6e+19, "valence_top_at": "near k = (0, 0.41, 0)", "distance_to_the_next_valence_band_eV": 0.18}, "ground_state": {"method": "r²SCAN+rVV10", "program": "dft", "energy_above_hull_meV_per_atom": 0, "magnetic_order": "none"}, "notes_on_the_results": {"notes": ["The remaining notes are on the crystal's structure and ground state.", "The ground state's band edges weren't searched for again with spin–orbit coupling, so its gap with that may be too wide."]}, "run_times": {"this_property": ["r²SCAN+rVV10 single point with band energies, 7 runs (34 atoms, 12 k-points): from 17 s (bands at 2 k-points) to 14 min (bands at 320 k-points) on 16 vCPUs, summing to 51 min.", "BoltzTraP2, band interpolation and Boltzmann transport (34 atoms, 7 bands, 607 irreducible k-points): 16 s on 4 vCPUs (Intel Xeon).", "Together these used 14 vCPU-hours."]}}